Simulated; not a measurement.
{"formula": "MnP2O7", "space_group": "P2_1", "property": "effective masses", "method": {"name": "r²SCAN+U without spin–orbit coupling or phonons, as the bare bands' conductivity masses, averaged over each edge's carriers at 300 K", "program": "The DFT code and BoltzTraP2 26.3.1"}, "notes": ["A carrier's mass is the harmonic mean over directions.", "The distance to the next band is the least at one k-point, among the states within 0.1 eV of the edge.", "The moments are held in their order, which a real crystal may have lost at 300 K. Another order, even of nearly the same energy, can halve or double a heavy mass.", "Values are capped at 50 mₑ. A heavier mass is only rough, and the interpolation's noise can make it far too light.", "These masses can depend strongly on the U, and with the same U two codes differed by a quarter in one of our tests. Real carriers in such a crystal may hop as small polarons, which are left out.", "The remaining notes are on the crystal's structure and ground state.", "A real form can lie above another if it is made at high pressure or temperature. DFT can also misrank two forms, as r²SCAN puts rutile above anatase, and hcp Co above bcc.", "In our tests on oxides, the gap in r²SCAN with a U missed measured ones by 0.5 eV on average, and was about as often too wide as too narrow.", "r²SCAN+U can choose the wrong magnetic order, or give one to a crystal that really has none."], "caution": "Some of these results are doubtful; see the notes after them.", "values": {"electron_mass_mₑ": 4.5, "electron_masses_by_direction_mₑ": {"along b": 2.5, "at 2° from a": 4.2, "at 2° from the normal to the ab plane": "over 50"}, "electron_density_of_states_mass_mₑ": 5.6, "effective_density_of_conduction_states_at_300_K_per_cm3": 3.4e+20, "distance_to_the_next_conduction_band_of_its_spin_eV": 0.04, "hole_mass_mₑ": 14, "hole_masses_by_direction_mₑ": {"along a": 6.5, "along b": 26, "normal to the ab plane": "over 50"}, "hole_density_of_states_mass_mₑ": 14, "effective_density_of_valence_states_at_300_K_per_cm3": 1.3e+21, "distance_to_the_next_valence_band_of_its_spin_eV": 0.0}, "structure": {"cell": {"a": 4.697, "b": 7.716, "c": 6.842, "beta": 106.19}, "sites": [["Mn", "2a", 0.2205, 0, 0.229], ["P", "2a", 0.2253, 0.7344, 0.6035], ["P", "2a", 0.391, 0.3186, 0.0066], ["O", "2a", 0.0521, 0.1889, 0.3341], ["O", "2a", 0.1306, 0.8382, 0.4092], ["O", "2a", 0.1516, 0.4548, 0.9574], ["O", "2a", 0.2794, 0.1342, 0.0156], ["O", "2a", 0.4082, 0.8158, 0.1341], ["O", "2a", 0.4142, 0.5746, 0.5943], ["O", "2a", 0.4173, 0.866, 0.7683]], "relaxed_in": "r²SCAN+U (U = 1.7 eV on Mn)", "starting_structure": "a calculated one from the Materials Project"}, "ground_state": {"method": "r²SCAN+U", "program": "dft", "energy_above_hull_meV_per_atom": 10, "magnetic_order": "antiferromagnetic"}, "notes_on_the_results": {"notes": ["Electrons: 2.45 mₑ along b, 4.19 at 2° from a and 76 at 2° from the normal to the ab plane, with a harmonic mean of 4.54. Their density-of-states mass, with all bands and valleys, is 5.63 mₑ. At the edge's own wavevector, the next band of its spin lies 0.29 eV higher. Among the states within 0.1 eV of the edge, that vertical distance falls to about 0.04 eV.", "Holes: 6.54 mₑ along a, 25.8 along b and 54 normal to the ab plane, with a harmonic mean of 14.3. Their density-of-states mass, with all bands and valleys, is 14.0 mₑ. At the edge's own wavevector, the next band of its spin lies 0.03 eV lower. Among the states within 0.1 eV of the edge, that vertical distance falls to zero.", "The magnetic cell is twice as large as the crystal's primitive cell. That folds the bands, so the next band can be the same one, brought from another wavevector.", "The remaining notes are on the crystal's structure and ground state.", "The crystal lies 10 meV per atom above another structure of this formula, one from the Materials Project in space group P-1."], "on_the_method": {"known_error": "We have no test on magnets or on bands as narrow as its electrons' and holes', whose masses depend strongly on the functional and the U, and whose real carriers often hop as small polarons."}}, "run_times": {"this_property": ["r²SCAN+U single point with band energies, 6 runs (40 atoms, 80 k-points, spin-polarised): from 25 s (bands at 1 k-point) to 5.3 min (bands at 320 k-points) on 16 vCPUs (AMD EPYC), summing to 18 min.", "BoltzTraP2, band interpolation and Boltzmann transport (40 atoms, 24 bands, 384 irreducible k-points): 6 s on 4 vCPUs (AMD EPYC).", "Together these used 4.8 vCPU-hours."]}}